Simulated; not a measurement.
{"formula": "U2Fe3IrP4", "space_group": "P-4m2", "property": "vacancy", "of": {"defect": "Fe vacancy", "charge": 0}, "method": {"name": "r²SCAN supercell, relaxed in a fixed cell", "program": "dft", "known_error": "In 25 pure metals the vacancy's energy was 0.3 eV from the measured one on average and up to 1.1 eV off; no alloy or metallic compound was checked, and of magnetic compounds only two oxides, whose O vacancies were 0.3 and 0.9 eV too high."}, "notes": ["An element's sites are numbered in the order in which the structure lists them.", "The values leave out spin–orbit coupling.", "The remaining notes are on the crystal's structure and ground state.", "r²SCAN puts the magnetic metals Cr, Fe and Co too low in energy beside many of their compounds, so one that has been made can seem unstable, most of all where that element is among its competing phases.", "A partly filled 5f shell has several states in r²SCAN, and a calculation can end in one that is up to 0.1 eV per atom above the lowest, with another gap and another ranking of the magnetic orders. In our tests, r²SCAN's volumes for metals with moments on uranium ran from 4% too small to 7% too large.", "DFT can miss strong correlation in the 5f bands of uranium, so the real states at the Fermi level may be quite different.", "r²SCAN can give a metal moments that are too large, or that the real one lacks, and can choose the wrong order."], "caution": "The crystal's structure or ground state is in some doubt; see the notes after the results.", "structure": {"cell": {"a": 3.977, "c": 9.019}, "sites": [["U", "2g", 0, 0.5, 0.2639], ["Fe", "1a", 0, 0, 0], ["Fe", "2g", 0, 0.5, 0.6141], ["Ir", "1b", 0.5, 0.5, 0], ["P", "1c", 0.5, 0.5, 0.5], ["P", "1d", 0, 0, 0.5], ["P", "2g", 0, 0.5, 0.8571]], "relaxed_in": "r²SCAN", "starting_structure": "a calculated one from the Alexandria database"}, "values": {"formation_energy_with_its_atom_put_in_its_element_eV": null, "element_as": null, "change_of_net_moment_muB": null}, "ground_state": {"method": "r²SCAN", "program": "dft", "energy_above_hull_meV_per_atom": 58, "magnetic_order": "antiferromagnetic"}, "notes_on_the_results": {"notes": ["Its energy isn't settled. It changes the moments of atoms over 5.1 Å away by up to 0.8 μB, so the supercell has left the crystal's magnetic state. In a supercell of 80 atoms that repeats every 11.2 Å, the calculation gave 0.27 eV for the vacancy on Fe2, against ferromagnetic bcc Fe (space group Im-3m). The cell's net moment changed by 0.58 μB. A lone vacancy's energy in this crystal may be very different, so nothing here counts as a value. A learned potential (PET-OMat) gave DFT its first guess.", "The remaining notes are on the crystal's structure and ground state.", "The ground state's moments on uranium are the spins alone, without the orbital moments that spin–orbit coupling brings. The real moments on uranium, and their order, may be quite different, and in many such metals they vanish.", "In its magnetic order, a distortion strains the crystal by up to 0.3%, which is averaged out in the structure that is given."]}, "run_times": {"this_property": ["The learned potential PET-OMat, relaxations of a supercell with a vacancy (79 atoms, 2 defect positions): 35 s on 16 vCPUs (Intel Xeon).", "r²SCAN relaxation in a fixed cell, 3 runs (16 k-points, spin-polarised): from 9.6 min to 18 min (both of those: 79 atoms, 6 steps) on 16 vCPUs (Intel Xeon), summing to 44 min.", "r²SCAN single point, 5 runs (spin-polarised): from 2.8 min (20 atoms, 500 k-points) to 28 min (79 atoms, 5×5×5 k-mesh) on 16 vCPUs, summing to 48 min.", "r²SCAN single point (20 atoms, 64 k-points, spin-polarised): 58 s on 4 vCPUs (Intel Xeon).", "Together these used 25 vCPU-hours.", "Its runs, timed or not, include those on the perfect crystal, but not any shared ones behind its element's energy."]}}